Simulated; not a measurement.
{"formula": "MoRh8", "space_group": "I4/mmm", "property": "relaxed structure and formation energy", "method": {"name": "r²SCAN", "program": "dft", "known_error": "On alloys and other crystals with few anions or none in our tests, it missed measured formation enthalpies by 0.05 eV per atom and volumes by 1.5% on average. Its competing phases and elements may have used any of our builds. Put on one zero, their energies agreed within 0.13 meV per atom in nine of ten, but about one magnetic run in fifty ended in another state."}, "notes": ["A learned potential took the relaxation's first steps, and DFT finished it. No distortion of lower symmetry was looked for, except any that an order of spins or orbitals brings, so the crystal may be unstable against one.", "The hull is built from a list of measured and predicted phases of these elements, in the same method. Most of those were relaxed by a learned potential and then loosely by DFT, which in a few left the potential's cell as it was.", "In our tests the cohesive energies of 22 transition metals missed by 0.4 eV per atom on average, and a compound carries its elements' errors in proportion.", "The states at the Fermi level are averaged over about 0.1 eV.", "A label such as Rh1 counts that element's sites, in the structure's order.", "The formation energy is relative to bcc Mo and fcc Rh.", "Our list of phases has no other structure of this formula, so none was compared."], "structure": {"cell": {"a": 8.095, "c": 3.811}, "sites": [["Mo", "2a", 0, 0, 0], ["Rh", "8h", 0.3373, 0.3373, 0], ["Rh", "8i", 0.3314, 0, 0]], "relaxed_in": "r²SCAN", "before_relaxation": {"source": "a calculated one from the Open Quantum Materials Database", "space_group": "I4/mmm", "cell": {"a": 8.149, "c": 3.838}, "sites": [["Mo", "2a", 0, 0, 0], ["Rh", "8h", 0.337, 0.337, 0], ["Rh", "8i", 0.3313, 0, 0]]}}, "values": {"formation_energy_eV_per_atom": -0.137, "energy_above_hull_meV_per_atom": 0, "cohesive_energy_eV_per_atom": 5.6, "band_gap_eV": 0.0, "states_at_fermi_level_per_eV_per_atom": 0.99, "unenhanced_sommerfeld_coefficient_mJ_per_K2_per_mol_of_atoms": 2.34, "density_g_per_cm3": 12.23, "volume_Å3_per_atom": 13.87, "magnetic_order": "none", "dimensions_of_bonding": 3, "is_polar": false, "nearest_neighbours_Å": {"Rh–Rh": 2.63, "Mo–Rh": 2.66}, "neighbours": {"Mo": "12 Rh (8 at 2.66 and 4 at 2.68 Å) [cuboctahedron]", "Rh1": "10 Rh at 2.63 to 2.76 Å and 2 Mo at 2.66 Å [cuboctahedron]", "Rh2": "1 Mo at 2.68 Å and 11 Rh (4 at 2.69, 4 at 2.71 and 3 at 2.73 Å) [cuboctahedron]"}, "shortest_distances_of_other_pairs_Å": {"Mo–Mo": 3.81}, "lowest_mixture_of_other_formulas": [{"formula": "MoRh5", "space_group": "Cmmm", "share_of_atoms": 0.667, "formation_energy_eV_per_atom": -0.178, "structure_is_from": "Alexandria"}, {"formula": "Rh", "share_of_atoms": 0.333}], "energy_above_that_mixture_meV_per_atom": -18}, "notes_on_the_results": {"notes": ["The relaxed crystal is itself among the listed phases, one from OQMD.", "No lower state came from starting with parallel or opposed spins."]}, "run_times": {"relaxation_and_ground_state": ["The learned potential PET-MAD, first guess at the structure, which DFT may not use (9 atoms): 18 s on 4 vCPUs (AMD EPYC).", "r²SCAN single point, 14 runs: from 7 s (9 atoms, 320 k-points, light settings) to 31 s (18 atoms, 160 k-points, spin-polarised, light settings) on 4 vCPUs (AMD EPYC), summing to 3.9 min.", "r²SCAN single point, 3 runs (9 atoms, 320 k-points, spin-polarised, light settings): 9 to 14 s each on 16 vCPUs, summing to 36 s.", "r²SCAN relaxation (9 atoms, 320 k-points, 5 steps): 13 s on 4 vCPUs (AMD EPYC).", "r²SCAN single point with band energies (9 atoms, 360 k-points, bands at 159 k-points): 19 s on 4 vCPUs (AMD EPYC).", "Together these used 28 vCPU-minutes."]}}